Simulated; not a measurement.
{"formula": "Pd2ZnIn", "space_group": "Fm-3m", "property": "optical response and colour of a metal", "method": {"name": "r²SCAN", "program": "dft", "known_error": "In our tests on 21 metals, its reflectance near 633 nm missed the measured one by 4 percentage points in the median, but by 19 to 28 in copper, TiN and AuAl₂, and in an earlier test by 38 in VN."}, "notes": ["The spectrum is that of independent particles, without local fields or spin–orbit coupling. The free electrons' damping isn't calculated, but taken as 0.1 eV. The transitions between bands are smeared by 0.1 eV, and their lifetimes, which would smooth peaks and dips, are left out.", "A reflectance is a flat surface's at normal incidence, and the colour is that of its mirror reflection in daylight. They and ε are means over polarisations. The film is free-standing and has that mean ε, and the sunlight is AM1.5G. The sphere is far smaller than the wavelength, and a value for a range is a mean over photon energy. The dip is the lowest clear local minimum from 390 to 750 nm, and its place is only rough.", "The lowest plasmon is taken as the first energy at which ε₁ rises through zero with an ε₂ under 2, or under 5 if that zero is sharp. The strongest peak of energy loss can lie far higher. Over 8 eV ε₁ often grazes zero, so the plasmon can be many eV wide, and another zero could have counted. Its energy hasn't been tested against measurement."], "values": {"unscreened_plasma_energy_of_free_electrons_eV": 8.17, "lowest_plasmon_eV": 12.04, "interband_onset_eV": null, "reflectance_percent": {"450 nm": 32, "550 nm": 54, "633 nm": 79, "650 nm": 82}, "permittivity_at_633_nm": {"ε1": -7.9, "ε2": 3.2}, "dip_in_reflectance": {"wavelength_nm": 410, "reflectance_percent": 30}, "interband_ε2": {"0.5 eV": 12, "0.75 eV": 3.3, "1 eV": 1.7, "1.25 eV": 1.1, "1.5 eV": 0.93, "2 eV": 2.5, "3 eV": 5.8, "5 eV": 6.8}, "plasmonic_quality_−ε1/ε2_at_633_nm": 2.5, "colour_CIELAB": {"L*": 80, "a*": 12, "b*": 27, "C*": 30}, "sunlight_absorbed_by_an_opaque_piece_percent": 25, "daylight_through_a_10_nm_film_percent": 63, "absorption_of_a_small_sphere_in_water_um2_per_um3": {"400 to 700 nm": 38, "700 to 1350 nm": 1.3}, "mean_interband_ε2_from_800_to_2500_nm": 2.7}, "structure": {"cell": {"a": 6.316}, "sites": [["Pd", "8c", 0.25, 0.25, 0.25], ["Zn", "4a", 0, 0, 0], ["In", "4b", 0.5, 0.5, 0.5]], "relaxed_in": "r²SCAN", "starting_structure": "a calculated one from the Alexandria database"}, "ground_state": {"method": "r²SCAN", "program": "dft", "energy_above_hull_meV_per_atom": 27, "magnetic_order": "none"}, "notes_on_the_results": {"notes": ["The mean ε₁ first rises through zero at 2.65 eV, but with an ε₂ of 5.6 that is too damped to count as a plasmon. The lowest zero that is sharp, or has little loss, is the plasmon at 12.04 eV.", "Up to 8 eV, the mean ε₂ of the transitions between bands has local peaks of 8.1 at 3.4 eV, 8.2 at 4.6 eV and 6.3 at 6.9 eV. It is already over 1 at 0.3 eV, the lowest energy that is looked at, so no onset is given. But it falls under 1 higher up. Counting only energies below 5 eV, it stays there longest from 1.39 eV, and that stretch ends at 1.62 eV. A clear window, in which it stays under 1 just above the plasmon, is looked for only where the plasmon lies under 5 eV.", "Between 0.5 and 5 eV, a small sphere of it in water absorbs with its most prominent peak at 2.26 eV, where its cross-section for each volume is 62 μm² per μm³ and ε is −3.5 + 3.9i. The sphere's plasmon needs ε₁ near −3.5 and a small ε₂."]}, "run_times": {"this_property": ["r²SCAN single point with independent-particle optics (4 atoms, 1,024 k-points, 62 bands, k·p interpolation between the k-points): 25 s on 4 vCPUs (AMD EPYC)."]}}